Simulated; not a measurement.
{"formula": "BaAgAuSe2", "space_group": "Cmme", "property": "Bader charges", "method": {"name": "r²SCAN+rVV10, with Bader's analysis of the density", "program": "our DFT code", "known_error": "In our tests on over 100 crystals, our DFT code's and VASP's mean charges of an element differed by 0.01 e in the median, and by about 0.3 e at most, in perchlorates, where our DFT code's match a calculation with all the electrons."}, "notes": ["A Bader charge is not an oxidation state: in a salt it's usually smaller, and in an alloy it also counts how the atoms share the space.", "Our own script averages the atoms' charges, and gives any maximum of the density on a bond between two like atoms of a non-metal or metalloid to those atoms.", "The values leave out spin–orbit coupling.", "The remaining notes are on the crystal's structure and ground state.", "r²SCAN+rVV10 puts Cu's and Ag's filled d levels too high, so such a compound's gap is typically 0.6 to 1.1 eV too narrow, and can close."], "structure": {"cell": {"a": 6.044, "b": 14.517, "c": 5.725}, "sites": [["Ag", "4a", 0.25, 0, 0], ["Ba", "4g", 0, 0.25, 0.2568], ["Au", "4d", 0, 0, 0.5], ["Se", "8m", 0, 0.134, 0.7598]], "relaxed_in": "r²SCAN+rVV10", "starting_structure": "a calculated one from the Alexandria database"}, "values": {"mean_charges_e": {"Ag": 0.34, "Ba": 1.44, "Au": -0.07, "Se": -0.86}, "mean_basin_volumes_Å3": {"Ag": 19.2, "Ba": 26.6, "Au": 23.5, "Se": 28.1}}, "ground_state": {"method": "r²SCAN+rVV10", "program": "our DFT code", "energy_above_hull_meV_per_atom": 20, "magnetic_order": "none"}, "run_times": {"this_property": ["Our DFT code, r²SCAN+rVV10 single point with Bader charges (10 atoms, 160 k-points): 45 s on 4 vCPUs (AMD EPYC)."]}}